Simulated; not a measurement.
{"formula": "BaSrCdAsP", "space_group": "Cmc2_1", "property": "spin–orbit splittings at the band edges", "method": {"name": "r²SCAN with spin–orbit coupling", "program": "dft", "known_error": "In our tests on 11 semiconductors with no atom heavier than tellurium, r²SCAN's split-off energies were typically 5% under the measured ones (in Carrier and Wei, arXiv:cond-mat/0403409), while its gaps are usually too narrow, and its spin splittings have had only one test against measurement (Sakano et al., arXiv:1205.3005)."}, "notes": ["The bands, and so the gap, were made self-consistent with spin–orbit coupling, with no atom moved.", "The remaining notes are on the crystal's structure and ground state.", "The gap in r²SCAN+rVV10 is typically 20 to 30% too narrow, by our tests."], "structure": {"cell": {"a": 4.48, "b": 17.559, "c": 7.383}, "sites": [["Ba", "4a", 0, 0.1988, 0], ["Sr", "4a", 0, 0.0297, 0.3131], ["Cd", "4a", 0, 0.407, 0.1583], ["As", "4a", 0, 0.1691, 0.5599], ["P", "4a", 0, 0.4439, 0.5201]], "relaxed_in": "r²SCAN+rVV10", "starting_structure": "a calculated one from the Open Quantum Materials Database"}, "values": {"r²SCAN_gap_without_the_coupling_eV": 1.18, "r²SCAN_gap_with_the_coupling_eV": 1.15, "valence_top_at": "Γ", "conduction_bottom_at": "Γ", "valence_split_off_energy_eV": 0.14, "valence_spin_splitting_meV": 0, "valence_spin_splitting_coefficient_α_eV_Å": 0.23, "conduction_spin_splitting_meV": 0, "conduction_spin_splitting_coefficient_α_eV_Å": "under 0.05"}, "ground_state": {"method": "r²SCAN+rVV10", "program": "dft", "energy_above_hull_meV_per_atom": 4, "magnetic_order": "none"}, "notes_on_the_results": {"notes": ["Without the coupling, the valence edge at Γ has three levels within 230 meV. With it, the second pair of levels there lies 87 meV lower than the first, and the third 279 meV lower. That fits one threefold level which the crystal field has split, with a split-off energy of 138 meV, though the levels' orbitals weren't examined.", "Without the coupling, the conduction edge isn't a threefold level that lies clear of the other bands, so it gets no split-off energy.", "Spins at the valence edge: the band's two branches lie within 1 meV of each other. Near Γ they part by 2αk, with a linear coefficient α of 0.23 eV Å along [1 0 0], 0.06 along [0 1 0], and next to nothing at right angles to both. The spins keep mostly to one axis, along [0 1 0]. Their component along it makes up 97% of their squared length, with each direction of k weighted by its splitting squared. Rashba's pattern makes up 32% of the spins' squared length, with the same weights.", "Spins at the conduction edge: the band's two branches lie within 1 meV of each other. Near Γ they have no splitting that is linear in k, or one with a coefficient under 0.05 eV Å. The fit gives about 0.039, which is too small to be resolved here."]}, "run_times": {"this_property": ["r²SCAN single point, 2 runs (10 atoms): 18 s (36 k-points) and 35 s (160 k-points) on 4 vCPUs (Intel Xeon).", "r²SCAN single point with band energies, 2 runs (10 atoms, 36 k-points): 20 s (bands at 9 k-points) and 56 s (bands at 62 k-points) on 4 vCPUs (Intel Xeon).", "r²SCAN+SOC single point with band energies (10 atoms, 36 k-points, with a search for the band edges over many further k-points): 39 s on 16 vCPUs (Intel Xeon).", "Together these used 19 vCPU-minutes."]}}